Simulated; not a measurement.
{"series": "Mn adatoms on Ru(0001), under strain", "what_changes": "the biaxial strain", "about": "These values are gathered from the members' own records, and the series may have further members that aren't given here. A pair of members is compared in the methods that have both. The methods disagree on it if two put it in opposite orders, each by more than any stated margin, and it's otherwise too close to tell if one is within that margin. Signs are counted likewise. A percentage is null where the mean size is within the margin. Agreement between methods doesn't show that they're right.", "quantities": [{"quantity": "barrier for hopping, in the easiest direction, in eV", "methods_and_checks": [{"for": ["3% of biaxial compression", "1.5% of biaxial compression", "1.5% of biaxial tension", "3% of biaxial tension"], "about": "Plane-wave PAW in the DFT code. Sites and paths were searched on a learned potential that was corrected to each member's first method, and were converged in every semilocal one, while any hybrid's values are single points. A barrier for hopping is the highest saddle on the lowest route that was found from the adatom's lowest site to a copy of it, less that site's energy. On flat faces, mostly of metals, r²SCAN+rVV10's barriers have a median error of 26% against 87 measurements, which misses our mark of 20%. No strained, capped, alloyed or partly covered metal was among them."}, {"for": ["no strain"], "about": "Plane-wave PAW in the DFT code. Sites and paths were searched on a learned potential that was corrected to each member's first method, and were converged in every semilocal one, while any hybrid's values are single points. A barrier for hopping is the highest saddle on the lowest route that was found from the adatom's lowest site to a copy of it, less that site's energy. On flat faces, mostly of metals, r²SCAN+rVV10's barriers have a median error of 26% against 87 measurements, which misses our mark of 20%."}], "members": [{"member": "3% of biaxial compression", "r²SCAN+rVV10": 0.117, "PBEsol": 0.163, "RPBE": 0.124}, {"member": "1.5% of biaxial compression", "r²SCAN+rVV10": 0.134, "PBEsol": 0.183, "RPBE": 0.139}, {"member": "no strain", "r²SCAN+rVV10": 0.154, "PBEsol": 0.206, "RPBE": 0.157}, {"member": "1.5% of biaxial tension", "r²SCAN+rVV10": 0.178, "PBEsol": 0.232, "RPBE": 0.174}, {"member": "3% of biaxial tension", "note": "Its own record lists a doubt.", "r²SCAN+rVV10": 0.209, "PBEsol": 0.263, "RPBE": 0.193}], "agreement": {"margin": 0.02, "all methods": {"on_each_member's_sign": {"agree": 5, "disagree": 0}, "on_each_pair's_order": {"agree": 6, "disagree": 0, "too_close_to_tell": 4}}, "PBEsol against r²SCAN+rVV10": {"on_each_member's_sign": {"agree": 5, "disagree": 0}, "on_each_pair's_order": {"agree": 8, "disagree": 0, "too_close_to_tell": 2}, "mean_difference": 0.051, "mean_absolute_difference_as_percent_of_the_mean_size": 32.2, "mean_absolute_difference_in_changes_between_members_as_percent_of_their_mean_size": 9.2}, "RPBE against r²SCAN+rVV10": {"on_each_member's_sign": {"agree": 5, "disagree": 0}, "on_each_pair's_order": {"agree": 6, "disagree": 0, "too_close_to_tell": 4}, "mean_difference": -0.001, "mean_absolute_difference_as_percent_of_the_mean_size": 4.4, "mean_absolute_difference_in_changes_between_members_as_percent_of_their_mean_size": 24.1}}}, {"quantity": "adsorption energy, in eV", "methods_and_checks": ["Plane-wave PAW in the DFT code. Sites and paths were searched on a learned potential that was corrected to each member's first method, and were converged in every semilocal one, while any hybrid's values are single points. An adsorption energy is from the clean slab and the free atom, and is negative where the atom binds. Against 26 measured adsorption energies of metal atoms, nearly all on metals, r²SCAN+rVV10's median error is 26% (0.53 eV; always guessing the measured median gives 15%), and it binds too strongly in 21. That misses our mark of 10%."], "members": [{"member": "3% of biaxial compression", "r²SCAN+rVV10": -3.531, "PBEsol": -3.862, "RPBE": -2.967}, {"member": "1.5% of biaxial compression", "r²SCAN+rVV10": -3.597, "PBEsol": -3.932, "RPBE": -3.017}, {"member": "no strain", "r²SCAN+rVV10": -3.649, "PBEsol": -3.986, "RPBE": -3.055}, {"member": "1.5% of biaxial tension", "r²SCAN+rVV10": -3.712, "PBEsol": -4.044, "RPBE": -3.097}, {"member": "3% of biaxial tension", "note": "Its own record lists a doubt.", "r²SCAN+rVV10": -3.772, "PBEsol": -4.094, "RPBE": -3.129}], "agreement": {"margin": 0.02, "all methods": {"on_each_member's_sign": {"agree": 5, "disagree": 0}, "on_each_pair's_order": {"agree": 10, "disagree": 0}}, "PBEsol against r²SCAN+rVV10": {"on_each_member's_sign": {"agree": 5, "disagree": 0}, "on_each_pair's_order": {"agree": 10, "disagree": 0}, "mean_difference": -0.331, "mean_absolute_difference_as_percent_of_the_mean_size": 9.1, "mean_absolute_difference_in_changes_between_members_as_percent_of_their_mean_size": 5.7}, "RPBE against r²SCAN+rVV10": {"on_each_member's_sign": {"agree": 5, "disagree": 0}, "on_each_pair's_order": {"agree": 10, "disagree": 0}, "mean_difference": 0.599, "mean_absolute_difference_as_percent_of_the_mean_size": 16.4, "mean_absolute_difference_in_changes_between_members_as_percent_of_their_mean_size": 32.3}}}]}